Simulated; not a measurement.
{"formula": "AgAsTeO6", "space_group": "P-31c", "property": "point defect", "of": {"defect": "interstitial As"}, "method": {"name": "HSE06 supercell at one k-point, with the atoms held where r²SCAN left them after a search in PBEsol, and corrected for its size", "program": "VASP 6.6.1, with our DFT code for the band gap and the permittivities, and pydefect 0.10.1 for the correction"}, "notes": ["Charges from +3 to +1 were calculated, in a supercell of 72 atoms whose images lie 10.0 Å apart. There, at one mean-value k-point, away from Γ, VASP relaxed 13 defect structures with PBEsol, and then, with r²SCAN, the best at each charge that the defect held. A relaxation stops, often at its first step in the second functional, once it is predicted to gain under 4 meV more in the first or 8 meV in the second, and that gain is counted. One that runs out of steps may have up to 50 meV left. The size correction (after Kumagai and Oba) uses a static permittivity of 6.1 to 10.9 by axis.", "Only its likeliest places were calculated, so a lower one may have been missed. Only the nearest neighbours are listed, so longer bonds may be left out.", "The remaining notes are on the crystal's structure and ground state.", "r²SCAN puts Cu's and Ag's filled d levels too high, so such a compound's gap is typically 0.8 to 1.5 eV too narrow, and can close."], "caution": "Some of these results are doubtful; see the notes after them.", "values": {"host_band_gap_eV": 2.11, "stable_charges": null, "transition_levels": [{"charges": "+3/+1", "above_valence_band_eV": null, "below_conduction_band_eV": null}, {"charges": "+1/0", "above_valence_band_eV": null, "below_conduction_band_eV": null}]}, "structure": {"cell": {"a": 5.023, "c": 10.606}, "sites": [["Ag", "2b", 0, 0, 0], ["As", "2c", "1/3", "2/3", 0.25], ["Te", "2d", "2/3", "1/3", 0.25], ["O", "12i", 0.0135, 0.3848, 0.1504]], "relaxed_in": "r²SCAN", "starting_structure": "a calculated one from the Alexandria database"}, "ground_state": {"method": "r²SCAN", "program": "our DFT code", "energy_above_hull_meV_per_atom": 0, "magnetic_order": "none"}, "notes_on_the_results": {"notes": ["VASP then ran HSE06 on two of the defect's structures and on the perfect cell, with the atoms held. Those are the states that were stable in r²SCAN or might become so, and the hybrid hasn't tested any other charge. The valence-band top is the perfect cell's highest level, moved by r²SCAN's step from its k-point to the true top, and the gap of 2.1 eV is HSE06's by our DFT code. These values leave out spin–orbit coupling, which narrows the ground state's gap by 0.05 eV.", "The study in r²SCAN has these doubts. No charge more negative than +1 was calculated. The defect may rearrange again to take more carriers, so which of those are stable isn't known. The hybrid ran only on its structures, so a level beside a charge of 0 isn't settled here either.", "As the Fermi level rises through the gap, the defect's charge seems to go from +3 to +1, then 0. (+3/+1) isn't settled: at a charge of +2, the search for a trapped electron found only one that has at most a quarter of its orbital on any one atom, and whose depth this method can't give. Such a carrier can still be a small polaron that one atom shares with its neighbours. By r²SCAN or r²SCAN+rVV10, with the self-interaction taken out, most that we examined had over two thirds of their orbital on seven atoms. Whatever that state's energy, the charges +3 and +1 cross 0.59 eV above the valence-band top and 1.52 eV below the conduction-band bottom. The charge of +1 may not be stable at all, since the state at a charge of +2 may lie lower. (+1/0) is shallow: no supercell had that charge, and a hydrogen-like model with a calculated band mass of 0.35 free-electron masses binds it by roughly 0.059 eV. No negative state was found to be stable in the gap.", "Counting from the valence-band top, the study from r²SCAN's energies, in the same gap, has (+3/+1) unsettled at 0.67 eV; (+1/0) shallow, about 0.059 eV from the conduction-band bottom by a hydrogen-like model. Not all of that study's levels are settled.", "At a charge of +3, it has 4 O at 1.97 to 2.17 Å, and one Ag atom has moved 1.3 Å away from it. At a charge of +1, it has 3 O at 1.92 Å.", "No run was made at a charge of 0, so a deeper state there isn't ruled out. No run was made at a negative charge, since the search stops where PBEsol shows no level of the defect's own for more electrons, so such a state isn't ruled out. The search stops at a charge of +3, though the defect has more electrons to lose. So a level may be missing where the Fermi level is low."], "on_the_method": {"known_error": "This sort of defect wasn't checked systematically, but donors' levels deeper than 0.1 eV were 0.3 eV from measured ones on average, and anion vacancies' 0.5 eV."}}, "run_times": {"this_property": ["Our DFT code, r²SCAN single point (18 atoms, 48 k-points): 11 s on 4 vCPUs (Intel Xeon).", "Our DFT code, HSE06 single point with band energies (18 atoms, 75 k-points, bands at 3 k-points): 97 s on 16 vCPUs (Intel Xeon).", "Our DFT code, r²SCAN single point with band energies (18 atoms, 108 k-points, bands at 4 k-points): 17 s on 4 vCPUs (Intel Xeon).", "Our DFT code, r²SCAN DFPT Γ-point phonons, permittivity and Born charges with their ground state (18 atoms, 108 k-points, further k-points of its own for the field's response): 1.8 min on 16 vCPUs (Intel Xeon).", "pydefect, finite-size charge corrections, 25 runs: 2 to 5 s each on 4 vCPUs (AMD EPYC), summing to 68 s.", "Its runs, timed or not, include those on the perfect crystal, and the semilocal search for the defect's structures."]}}